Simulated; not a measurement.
{"formula": "C13H32Br2N2O2", "space_group": "P1", "property": "electric field gradients and quadrupole couplings", "method": {"name": "r²SCAN+rVV10", "program": "dft", "known_error": "In our tests on 74 crystals, 83 quadrupole couplings of various elements lay typically 10% from the measured ones, and within 25% four times in five, though small ones can be far off."}, "notes": ["The gradients are for atoms at rest. Vzz is the tensor's principal value of largest size. A coupling is the size of eQVzz/h, for the isotope's tabulated quadrupole moment Q (Stone, IAEA, INDC(NDS)-0833, 2021). A site's number counts its element's sites in the structure's order.", "Our tests had no ²H, and no ¹⁴N in a molecule. Where water or a CH₃, NH₃ or NH₄ group turns, a measured coupling is an average, and can be far smaller.", "The remaining notes are on the crystal's structure and ground state.", "In a crystal of molecules, the gap in r²SCAN+rVV10 was typically 35 to 45% narrower than by G₀W₀ in our tests."], "caution": "Some of these results are doubtful; see the notes after them.", "structure": {"cell": {"a": 6.812, "b": 6.835, "c": 10.617, "alpha": 103.57, "beta": 93.48, "gamma": 111.69}, "sites": [["C", "1a", 0, 0, 0], ["C", "1a", 0.0091, 0.0575, 0.8698], ["C", "1a", 0.0711, 0.7499, 0.2491], ["C", "1a", 0.1502, 0.6167, 0.1408], ["C", "1a", 0.2042, 0.44, 0.3712], ["C", "1a", 0.2268, 0.8111, 0.3752], ["C", "1a", 0.3586, 0.6242, 0.2062], ["C", "1a", 0.5492, 0.8011, 0.578], ["C", "1a", 0.5579, 0.7519, 0.4321], ["C", "1a", 0.6646, 0.0975, 0.8518], ["C", "1a", 0.6876, 0.741, 0.8366], ["C", "1a", 0.7749, 0.9179, 0.6544], ["C", "1a", 0.7914, 0.7935, 0.9781], ["H", "1a", 0.0712, 0.2318, 0.8763], ["H", "1a", 0.0298, 0.4494, 0.1042], ["H", "1a", 0.0499, 0.3734, 0.307], ["H", "1a", 0.0728, 0.8992, 0.2283], ["H", "1a", 0.0966, 0.9803, 0.8078], ["H", "1a", 0.1435, 0.9739, 0.027], ["H", "1a", 0.1542, 0.7994, 0.4631], ["H", "1a", 0.1794, 0.6842, 0.057], ["H", "1a", 0.1789, 0.4658, 0.4731], ["H", "1a", 0.2503, 0.2899, 0.6762], ["H", "1a", 0.2884, 0.3313, 0.3476], ["H", "1a", 0.3516, 0.9746, 0.3932], ["H", "1a", 0.3942, 0.4794, 0.1717], ["H", "1a", 0.4279, 0.2441, 0.6065], ["H", "1a", 0.458, 0.9026, 0.6032], ["H", "1a", 0.469, 0.6489, 0.6036], ["H", "1a", 0.4923, 0.771, 0.202], ["H", "1a", 0.4959, 0.014, 0.8092], ["H", "1a", 0.5137, 0.683, 0.8215], ["H", "1a", 0.6301, 0.6333, 0.4017], ["H", "1a", 0.6462, 0.9011, 0.4045], ["H", "1a", 0.6819, 0.1292, 0.9583], ["H", "1a", 0.6666, 0.31, 0.4366], ["H", "1a", 0.6874, 0.828, 0.0464], ["H", "1a", 0.7372, 0.6265, 0.7705], ["H", "1a", 0.7368, 0.2496, 0.8245], ["H", "1a", 0.8005, 0.4024, 0.5798], ["H", "1a", 0.8211, 0.6536, 0.9926], ["H", "1a", 0.8563, 0.0795, 0.6395], ["H", "1a", 0.8708, 0.8217, 0.6275], ["H", "1a", 0.9079, 0.6502, 0.2577], ["H", "1a", 0.9946, 0.1317, 0.0791], ["O", "1a", 0.3052, 0.1769, 0.6475], ["O", "1a", 0.6568, 0.3508, 0.5301], ["N", "1a", 0.339, 0.6548, 0.35], ["N", "1a", 0.7793, 0.9543, 0.8], ["Br", "1a", 0.0979, 0.5517, 0.7388], ["Br", "1a", 0.6107, 0.205, 0.2136]], "relaxed_in": "r²SCAN+rVV10", "starting_structure": "a measured one from the Crystallography Open Database"}, "values": {"sites": {"C1": {"Vzz_1e21_V_per_m2": 1.12, "asymmetry": 0.85}, "C2": {"Vzz_1e21_V_per_m2": 4.28, "asymmetry": 0.22}, "C3": {"Vzz_1e21_V_per_m2": 1.24, "asymmetry": 0.94}, "C4": {"Vzz_1e21_V_per_m2": 1.16, "asymmetry": 0.84}, "C5": {"Vzz_1e21_V_per_m2": 4.13, "asymmetry": 0.03}, "C6": {"Vzz_1e21_V_per_m2": 4.17, "asymmetry": 0.15}, "C7": {"Vzz_1e21_V_per_m2": 4.27, "asymmetry": 0.21}, "C8": {"Vzz_1e21_V_per_m2": -1.11, "asymmetry": 0.98}, "C9": {"Vzz_1e21_V_per_m2": 3.86, "asymmetry": 0.23}, "C10": {"Vzz_1e21_V_per_m2": 4.13, "asymmetry": 0.04}, "C11": {"Vzz_1e21_V_per_m2": 4.27, "asymmetry": 0.24}, "C12": {"Vzz_1e21_V_per_m2": 3.85, "asymmetry": 0.26}, "C13": {"Vzz_1e21_V_per_m2": 1.13, "asymmetry": 0.89}, "H1": {"Vzz_1e21_V_per_m2": 2.64, "asymmetry": 0.07, "isotope": "2H", "quadrupole_coupling_size_MHz": 0.183, "highest_NQR_line_MHz": 0.14}, "H2": {"Vzz_1e21_V_per_m2": 2.76, "asymmetry": 0.02, "isotope": "2H", "quadrupole_coupling_size_MHz": 0.191, "highest_NQR_line_MHz": 0.144}, "H3": {"Vzz_1e21_V_per_m2": 2.59, "asymmetry": 0.09, "isotope": "2H", "quadrupole_coupling_size_MHz": 0.179, "highest_NQR_line_MHz": 0.138}, "H4": {"Vzz_1e21_V_per_m2": 2.8, "asymmetry": 0.04, "isotope": "2H", "quadrupole_coupling_size_MHz": 0.194, "highest_NQR_line_MHz": 0.147}, "H5": {"Vzz_1e21_V_per_m2": 2.62, "asymmetry": 0.11, "isotope": "2H", "quadrupole_coupling_size_MHz": 0.181, "highest_NQR_line_MHz": 0.14}, "H6": {"Vzz_1e21_V_per_m2": 2.75, "asymmetry": 0.03, "isotope": "2H", "quadrupole_coupling_size_MHz": 0.19, "highest_NQR_line_MHz": 0.144}, "H7": {"Vzz_1e21_V_per_m2": 2.72, "asymmetry": 0.07, "isotope": "2H", "quadrupole_coupling_size_MHz": 0.188, "highest_NQR_line_MHz": 0.144}, "H8": {"Vzz_1e21_V_per_m2": 2.74, "asymmetry": 0.03, "isotope": "2H", "quadrupole_coupling_size_MHz": 0.19, "highest_NQR_line_MHz": 0.144}, "H9": {"Vzz_1e21_V_per_m2": 2.64, "asymmetry": 0.08, "isotope": "2H", "quadrupole_coupling_size_MHz": 0.182, "highest_NQR_line_MHz": 0.14}, "H10": {"Vzz_1e21_V_per_m2": 3.91, "asymmetry": 0.13, "isotope": "2H", "quadrupole_coupling_size_MHz": 0.27, "highest_NQR_line_MHz": 0.211}, "H11": {"Vzz_1e21_V_per_m2": 2.65, "asymmetry": 0.09, "isotope": "2H", "quadrupole_coupling_size_MHz": 0.183, "highest_NQR_line_MHz": 0.142}, "H12": {"Vzz_1e21_V_per_m2": 2.66, "asymmetry": 0.1, "isotope": "2H", "quadrupole_coupling_size_MHz": 0.184, "highest_NQR_line_MHz": 0.142}, "H13": {"Vzz_1e21_V_per_m2": 2.6, "asymmetry": 0.07, "isotope": "2H", "quadrupole_coupling_size_MHz": 0.18, "highest_NQR_line_MHz": 0.138}, "H14": {"Vzz_1e21_V_per_m2": 3.6, "asymmetry": 0.13, "isotope": "2H", "quadrupole_coupling_size_MHz": 0.249, "highest_NQR_line_MHz": 0.194}, "H15": {"Vzz_1e21_V_per_m2": 2.64, "asymmetry": 0.06, "isotope": "2H", "quadrupole_coupling_size_MHz": 0.182, "highest_NQR_line_MHz": 0.139}, "H16": {"Vzz_1e21_V_per_m2": 2.72, "asymmetry": 0.07, "isotope": "2H", "quadrupole_coupling_size_MHz": 0.188, "highest_NQR_line_MHz": 0.145}, "H17": {"Vzz_1e21_V_per_m2": 2.59, "asymmetry": 0.1, "isotope": "2H", "quadrupole_coupling_size_MHz": 0.179, "highest_NQR_line_MHz": 0.139}, "H18": {"Vzz_1e21_V_per_m2": 2.71, "asymmetry": 0.09, "isotope": "2H", "quadrupole_coupling_size_MHz": 0.187, "highest_NQR_line_MHz": 0.145}, "H19": {"Vzz_1e21_V_per_m2": 2.59, "asymmetry": 0.07, "isotope": "2H", "quadrupole_coupling_size_MHz": 0.179, "highest_NQR_line_MHz": 0.137}, "H20": {"Vzz_1e21_V_per_m2": 2.6, "asymmetry": 0.08, "isotope": "2H", "quadrupole_coupling_size_MHz": 0.18, "highest_NQR_line_MHz": 0.138}, "H21": {"Vzz_1e21_V_per_m2": 2.61, "asymmetry": 0.09, "isotope": "2H", "quadrupole_coupling_size_MHz": 0.18, "highest_NQR_line_MHz": 0.139}, "H22": {"Vzz_1e21_V_per_m2": 2.61, "asymmetry": 0.09, "isotope": "2H", "quadrupole_coupling_size_MHz": 0.18, "highest_NQR_line_MHz": 0.139}, "H23": {"Vzz_1e21_V_per_m2": 3.57, "asymmetry": 0.12, "isotope": "2H", "quadrupole_coupling_size_MHz": 0.247, "highest_NQR_line_MHz": 0.192}, "H24": {"Vzz_1e21_V_per_m2": 2.74, "asymmetry": 0.02, "isotope": "2H", "quadrupole_coupling_size_MHz": 0.189, "highest_NQR_line_MHz": 0.143}, "H25": {"Vzz_1e21_V_per_m2": 2.64, "asymmetry": 0.09, "isotope": "2H", "quadrupole_coupling_size_MHz": 0.183, "highest_NQR_line_MHz": 0.141}, "H26": {"Vzz_1e21_V_per_m2": 2.67, "asymmetry": 0.09, "isotope": "2H", "quadrupole_coupling_size_MHz": 0.185, "highest_NQR_line_MHz": 0.142}, "H27": {"Vzz_1e21_V_per_m2": 3.66, "asymmetry": 0.12, "isotope": "2H", "quadrupole_coupling_size_MHz": 0.253, "highest_NQR_line_MHz": 0.198}, "H28": {"Vzz_1e21_V_per_m2": 2.8, "asymmetry": 0.03, "isotope": "2H", "quadrupole_coupling_size_MHz": 0.193, "highest_NQR_line_MHz": 0.147}, "H29": {"Vzz_1e21_V_per_m2": 2.59, "asymmetry": 0.08, "isotope": "2H", "quadrupole_coupling_size_MHz": 0.179, "highest_NQR_line_MHz": 0.138}, "H30": {"Vzz_1e21_V_per_m2": 2.62, "asymmetry": 0.1, "isotope": "2H", "quadrupole_coupling_size_MHz": 0.181, "highest_NQR_line_MHz": 0.14}, "H31": {"Vzz_1e21_V_per_m2": 2.69, "asymmetry": 0.03, "isotope": "2H", "quadrupole_coupling_size_MHz": 0.186, "highest_NQR_line_MHz": 0.141}, "H32": {"Vzz_1e21_V_per_m2": 2.77, "asymmetry": 0.03, "isotope": "2H", "quadrupole_coupling_size_MHz": 0.191, "highest_NQR_line_MHz": 0.145}, "O1": {"Vzz_1e21_V_per_m2": -14.1, "asymmetry": 0.82, "isotope": "17O", "quadrupole_coupling_size_MHz": 8.72, "highest_NQR_line_MHz": 2.37}, "O2": {"Vzz_1e21_V_per_m2": -14.0, "asymmetry": 0.8, "isotope": "17O", "quadrupole_coupling_size_MHz": 8.65, "highest_NQR_line_MHz": 2.37}, "N1": {"Vzz_1e21_V_per_m2": 0.4, "asymmetry": 0.51, "isotope": "14N", "quadrupole_coupling_size_MHz": 0.199, "highest_NQR_line_MHz": 0.175}, "N2": {"Vzz_1e21_V_per_m2": 0.4, "asymmetry": 0.27, "isotope": "14N", "quadrupole_coupling_size_MHz": 0.199, "highest_NQR_line_MHz": 0.162}, "Br1": {"Vzz_1e21_V_per_m2": -3.89, "asymmetry": 0.82, "Vzz_axis": "at 83° to the line to its nearest atom, an H", "isotope": "79Br", "quadrupole_coupling_size_MHz": 29.1, "highest_NQR_line_MHz": 16.1}, "Br2": {"Vzz_1e21_V_per_m2": 3.78, "asymmetry": 0.38, "Vzz_axis": "towards a neighbouring H", "isotope": "79Br", "quadrupole_coupling_size_MHz": 28.2, "highest_NQR_line_MHz": 14.4}}}, "ground_state": {"method": "r²SCAN+rVV10", "program": "dft", "energy_above_hull_meV_per_atom": 102, "magnetic_order": "none"}, "notes_on_the_results": {"notes": ["By Löwdin's projections, Br1's p orbital along the axis of Vzz holds 1.93 electrons, and the two across it 1.88 each on average; Br2's p orbital along the axis of Vzz holds 1.87 electrons, and the two across it 1.92 each on average. These counts move charge from anions to cations, so they compare only between sites with like neighbours, and to about 0.03 electron. In our tests an imbalance of under 0.2 electron followed the gradient poorly.", "Where the asymmetry is near 1, Vzz's sign and axis say little.", "The remaining notes are on the crystal's structure and ground state.", "Its volume ends 6% smaller than in the measured structure from which it began. The calculation leaves out thermal and zero-point expansion."]}, "run_times": {"this_property": ["r²SCAN+rVV10 single point with electric field gradients (51 atoms, 90 k-points): 35 s on 16 vCPUs (Intel Xeon).", "r²SCAN+rVV10 single point (51 atoms, 90 k-points): 1.7 min on 16 vCPUs (Intel Xeon).", "Together these used 37 vCPU-minutes."]}}